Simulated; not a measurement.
{"formula": "Ti5MoZn4", "space_group": "P4/mmm", "property": "phonon-limited electrical resistivity", "method": {"name": "An attempt at harmonic phonons and their coupling to the electrons by linear response in r²SCAN, without spin–orbit coupling, and then at the Boltzmann equation, whose result our own script scales to the converged plasma energy", "program": "dft", "known_error": "In our tests it gave 0.35 to 1.6 times the measured resistivities of 37 compounds, and typically 0.85 times."}, "caution": "Some of these results are doubtful; see the notes after them.", "structure": {"cell": {"a": 3.185, "c": 15.328}, "sites": [["Ti", "1a", 0, 0, 0], ["Ti", "2g", 0, 0, 0.1994], ["Ti", "2g", 0, 0, 0.4042], ["Mo", "1d", 0.5, 0.5, 0.5], ["Zn", "2h", 0.5, 0.5, 0.0992], ["Zn", "2h", 0.5, 0.5, 0.3017]], "relaxed_in": "r²SCAN", "starting_structure": "a calculated one from the Alexandria database"}, "values": {"resistivity_300K_microohm_cm": null}, "ground_state": {"method": "r²SCAN", "program": "dft", "energy_above_hull_meV_per_atom": 19, "magnetic_order": "antiferromagnetic"}, "notes_on_the_results": {"notes": ["No value is given. The ground state has moments, which a run in PBEsol didn't keep, and this calculation is of the crystal without them.", "The run's numbers follow all the same. They may be far off.", "The DFT code relaxed the crystal again in r²SCAN, where its volume is 0.7% smaller. Linear response gave its harmonic phonons and their coupling to the electrons, on a mesh that stands for a supercell 13 Å wide. The electrons' smearing of 0.4 eV, with which the phonons were calculated, can hide a weak charge-density wave. For the sums over the Fermi surface, the phonons and their coupling were interpolated onto a much denser mesh.", "By the Boltzmann equation, phonons give a perfect crystal 50.8 μΩ cm at 300 K, as the inverse of its mean conductivity. It is 39.2 in the plane of a and b, and 125 along c.", "Carriers, in r²SCAN: a plasma energy of 2.78 eV, 0.53 states per eV per atom at the Fermi level, and a root mean square speed of 0.29 × 10⁶ m/s. The plasma energy is a root mean square over directions. It is 3.23 in the plane of a and b, and 1.56 along c.", "Scattering: λ = 0.34, and λ_tr = 0.37 with each collision counted by how much it turns the current. Half of λ_tr comes from phonons under 18.8 meV. The lifetime, by Drude's formula, is 12.4 fs.", "In μΩ cm, the resistivity is 1207 λ_tr over the square of the plasma energy in eV, times 0.95 for how fully 300 K excites the phonons, and times 0.93 for the rest: the current favours the states that scatter least, and the bands change within kT of the Fermi level. With only the temperature and the phonons' excitation changed, as in Ziman's formula, it rises by 0.370% per K at 300 K, and falls to 7.29 μΩ cm at 77 K, where that formula errs high. Half of the resistivity at 77 K comes from phonons under 13.4 meV.", "The mean free path, weighted by the current, is 4.78 nm. A square wire 8 nm wide along a, the best of three directions at right angles, would have 55.5 μΩ cm, if its walls scatter every electron diffusely. Wires in other directions may differ: in our two tests on cubic metals, they gave up to 7% more in NiAl, and about twice as much in ReO₃.", "By Drude's formula, the resistivity is scaled from the plasma energy on the Fermi surface's mesh to the converged one. The mean free path isn't scaled, and its change with the mesh isn't given. With an eighth of the points on the mesh for the Fermi surface, the resistivity comes out within 1%, and the wire's differs by under 1%. The full mesh's density of states is within 3% of the converged one. The phonons' own mesh wasn't refined. At q = (0, 0, 0.5), q = (0.5, 0, 0.5) and q = (0.5, 0.5, 0.5) in the reciprocal axes of the cell that is given, where a distortion would double the primitive cell, the phonons are merely interpolated, so an instability there could be missed.", "The remaining notes are on the crystal's structure and ground state.", "Only some starts reach its moments, and DFT often gives such a metal moments that the real one lacks, so this one's may not be real.", "In its magnetic order, a distortion strains the crystal by up to 0.7%, which is averaged out in the structure that is given."]}, "run_times": {"this_property": ["r²SCAN single point, 2 runs (10 atoms): 10 s (50 k-points) and 32 s (576 k-points) on 4 vCPUs (Intel Xeon).", "r²SCAN relaxation (10 atoms, 256 k-points, 5 steps): 32 s on 4 vCPUs (Intel Xeon).", "r²SCAN DFPT electron–phonon coupling with its ground state, Boltzmann resistivity and Eliashberg equations (10 atoms, 432 k-points, 16-point q-mesh, 8,192-point fine k- and q-mesh): 25 min on 60 vCPUs (Intel Xeon).", "Together these used 25 vCPU-hours."]}}